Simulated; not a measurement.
{"formula": "Fe4Rh4Pd5", "space_group": "I4/m", "property": "magnetocrystalline anisotropy and orbital moments", "method": {"name": "r²SCAN with spin–orbit coupling, in the projected form, by second variation, summed by tetrahedra, without the spins' canting", "program": "dft", "known_error": "On 20 ferromagnetic metals in our tests, given their measured structures and orders, it had the measured easy direction for 16 and the anisotropy constant within a factor of two for 10, but another order can reverse its sign. r²SCAN has no unique form for spins that can tilt. On 60 random magnets with small cells, in the DFT code but with smearing, older PAW data and coarser k-meshes, the spin–orbit part in its multicollinear form, which we trust less, differed from the projected form's by a median of 21%, and had the other sign for 6."}, "notes": ["The anisotropy field is 2K/M, the magnetic hardness is √(K/μ₀M²), and the bound on the energy product is for a coercivity as large as that field.", "The anisotropy is for 0 K, and includes the dipolar energy. We haven't tested the orbital moments against measurements.", "An element's sites are numbered as they come in the structure.", "The remaining notes are on the crystal's structure and ground state.", "r²SCAN puts the magnetic metals Cr, Fe and Co too low in energy beside many of their compounds, so one that has been made can seem unstable, most of all where that element is among its competing phases.", "r²SCAN can give a metal moments that are too large, or that the real one lacks, and can choose the wrong order."], "caution": "The crystal's structure or ground state is in some doubt; see the notes after the results.", "values": {"anisotropy_constant_MJ_per_m3": 0.18, "anisotropy_energy_meV_per_magnetic_atom": 0.05, "easy_axis": "c", "direction_is_clear_of_the_k_point_error": true, "anisotropy_field_T": 0.37, "magnetic_hardness_parameter": 0.39, "bound_on_the_energy_product_kJ_per_m3": 248, "spin_magnetisation_T": 1.22, "orbital_moments_μB": {"spins along c": {"Fe": 0.063, "Rh": 0.07, "Pd1": 0.036, "Pd2": 0.035}, "spins along a": {"Fe": 0.062, "Rh": 0.068, "Pd1": 0.036, "Pd2": 0.036}}}, "structure": {"cell": {"a": 9.631, "c": 3.924}, "sites": [["Fe", "8h", 0.1403, 0.2346, 0], ["Rh", "8h", 0.0884, 0.6146, 0], ["Pd", "2a", 0, 0, 0], ["Pd", "8h", 0.309, 0.4426, 0]], "relaxed_in": "r²SCAN", "starting_structure": "a calculated one from the Alexandria database"}, "ground_state": {"method": "r²SCAN", "program": "dft", "energy_above_hull_meV_per_atom": 75, "magnetic_order": "ferromagnetic"}, "notes_on_the_results": {"notes": ["Spin–orbit coupling is added to the collinear state by second variation. In r²SCAN the spin moments within atomic spheres are Fe 3.42, Rh 0.97, Pd1 0.40, Pd2 0.41 μB. The magnetic atoms are taken to be those of Fe.", "The easy axis is c. Spins at right angles to it, along a, cost 0.050 meV per magnetic atom more, so K = 0.177 MJ/m³, to within about 0.048 from the k-points and how they are summed.", "In meV per magnetic atom, the energy along a less that along c is made of +0.0361 from spin–orbit coupling in second variation with smearing, +0.0053 from removing the smearing and +0.0089 from the dipolar fields between the atoms (without a sample's shape). Half the change in each element's spin–orbit energy is Fe +0.1101, Rh −0.0666, Pd −0.0015. That splits what two elements cause together equally between them, and would add up to the first part if second order were exact.", "Orbital moments are means over a site's atoms, projected on orthogonalised (Löwdin) atomic orbitals, in second variation, and positive where parallel to the atom's spin.", "The dipolar part is summed over the spin density of the run without spin–orbit coupling. It leaves out each atom's field on itself, taking an atom to be all the points that lie nearest to it.", "In its projected form, r²SCAN sees the spin density only along the direction that is being tested, so a tilt of the spins away from that direction has no exchange field. Symmetry lets the spins cant when they lie along some of these directions. The projected form leaves out the energy of that canting, which can exceed the whole anisotropy, and reverse its sign.", "The finest k-mesh has 1,536 points. The directions' energies are summed on it by tetrahedra, which have no smearing but converge more slowly with the k-mesh. The density, the spin and orbital moments and the elements' shares have a Gaussian smearing of 0.1 eV. The PAW data and the cutoff, of 561 eV, are the defaults of the DFT code.", "The remaining notes are on the crystal's structure and ground state.", "The ground state leaves out spin–orbit coupling, which is strong on Rh, and can change or remove the moments, and with them the order and any gap."]}, "run_times": {"this_property": ["r²SCAN single point (13 atoms, 192 k-points, spin-polarised): 24 s on 4 vCPUs (Intel Xeon).", "NumPy and SciPy, dipolar sum over the spin density: 7 s on 4 vCPUs (Intel Xeon).", "r²SCAN single point with force-theorem magnetic anisotropy, continued from the converged state (13 atoms, 192 k-points, 1,536-point k-mesh for the non-self-consistent bands, spin-polarised): 4.6 min on 4 vCPUs (Intel Xeon).", "Together these used 20 vCPU-minutes."]}}